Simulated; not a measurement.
{"formula": "BaTiSi3O9", "space_group": "P-6c2", "property": "the elastic constants, and the bulk, shear and Young's moduli", "method": {"name": "small strains, starting from the crystal as relaxed in r²SCAN+rVV10", "program": "our DFT code", "run_in": "r²SCAN+rVV10", "as_run": ["Our DFT code strained the relaxed crystal, in r²SCAN+rVV10."], "in_general": "The cell is strained slightly along each independent direction, its atoms are relaxed, and the elastic constants are read from the stresses, in the ground state's own method and magnetic order. The moduli are Hill's means for a dense polycrystal at 0 K. They say how a perfect crystal gives at first, and nothing of when it yields or breaks. Our DFT code, VASP or ABINIT gives the forces and stresses, and our own scripts fit the constants to them. Outside our DFT code they also relax the atoms, and they correct VASP's stress for its cutoff."}, "notes": ["Our DFT code strained the relaxed crystal, in r²SCAN+rVV10."], "structure": {"cell": {"a": 6.631, "c": 9.776}, "sites": [["Ba", "2a", 0, 0, 0], ["Ti", "2c", "1/3", "2/3", 0], ["Si", "6k", 0.4471, 0.0441, 0.25], ["O", "6k", 0.4114, 0.2726, 0.25], ["O", "12l", 0.0971, 0.4199, 0.1129]], "relaxed_in": "r²SCAN+rVV10", "starting_structure": "a measured one from the Crystallography Open Database"}, "values": {"bulk_modulus_in_GPa": 124, "shear_modulus_in_GPa": 61, "Young's_modulus_in_GPa": 158}, "notes_on_the_results": {"notes": ["Elastic constants in GPa (atoms relaxed under strains of about 1%, x along a and y in the plane of a and b): C₁₁ = 200, C₁₂ = 72.0, C₁₃ = 87.2, C₃₃ = 226, C₄₄ = 58.8.", "A polycrystal, by Hill's mean: bulk modulus 124 GPa, shear modulus 61.4 GPa, Young's modulus 158 GPa, Poisson's ratio 0.29."]}, "run_times": {"this_calculation": ["Our DFT code, r²SCAN+rVV10 relaxation in a fixed cell for the elastic constants, 5 runs (28 atoms, 75 k-points): from 13 s (1 step) to 44 s (6 steps) on 16 vCPUs, summing to 2.1 min."]}}